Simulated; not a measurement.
{"material": "I4₁/amd Mo₂N(100) on I4/mmm WSi₂(101)", "family": "joints between two conductors", "design": {"substrate": "WSi2", "film": "Mo2N", "fit": 1}, "method": "One abrupt interface between two stoichiometric slabs in vacuum, at 0 K, with the film strained to the substrate. Indices are on the axes of each space group's standard setting. Each crystal was relaxed beforehand in r²SCAN+rVV10 in VASP. The learned potential PET-MAD ranked its faces and endings, and with D3 chose the arrangement, and but for magnetic metals and some other magnets set the film's thinning and inner displacements and each slab's far face, which DFT holds as they are. r²SCAN+rVV10 in our DFT code (PAW, 480 eV, dipole correction) relaxed up to 6 Å on each side of the interface, and the same atoms of each slab alone, for up to three pairs of endings. The values are those of the pair with the highest work of separation less the cost of its two cuts, which is the potential's less what the bare slabs gain in DFT.", "check_against_measurements": {"summary": "The works were compared with published values for 30 pairs. The 6 pairs of solid elements, whose values rest on estimated surface energies, were 0.27 J/m² off (root mean square), but the 24 of a metal on a carbide, nitride or boride, mostly measured as liquid drops and then raised by 28% (the median by which the solid metals' calculated surface energies exceed their liquids' measured surface tensions), were 1.3 J/m² too high on average, and their differences hardly beat predicting none (1.15 against 1.26 J/m²). The work functions of 41 faces, nearly all of elements, were 0.31 eV off, and 0.11 eV too low on average. Works between other compounds, and the distance, are unchecked. About a fifth of the library was added after this comparison: most of its magnets, ordered alloys and semimetals, every crystal of over 24 atoms, and those with Pr, Nd or a noble gas.", "properties": {"work of separation": {"bar": "missed, with an error in a change of 1.18 J/m², against a bar of 0.45 and 1.44 for predicting no change", "least_change_taken_as_resolved": "1.45 J/m²"}, "contact potential": {"bar": "missed, with an error in a change of 0.41 eV, against a bar of 0.30 and 0.82 for predicting no change", "least_change_taken_as_resolved": "0.45 eV"}}}, "warnings": ["Nothing tests how far the two crystals would react in time, or whether this interface could be grown. Other faces, endings or oxygen contents can give very different values."], "substrate": {"formula": "WSi2", "space_group": "I4/mmm", "lattice_lengths_A": [3.204, 3.204, 7.795], "face": "(101)", "cells_in_the_ending": 1, "outer_planes_before_relaxing": "Si, W at 1.0 Å, Si at 2.0 Å, Si at 3.0 Å", "on_the_relaxed_bare_face": "each element's outermost atom lies at a depth of 0.0 Å for Si and 1.0 Å for W", "bare_work_function_eV": 5.18}, "film": {"formula": "Mo2N", "space_group": "I4_1/amd", "lattice_lengths_A": [4.255, 4.255, 7.913], "face": "(100)", "cells_in_the_ending": 1, "outer_planes_before_relaxing": "Mo₄N₂, Mo₄N₂ at 2.1 Å", "on_the_relaxed_bare_face": "each element's outermost atom lies at a depth of 0.0 Å for N and 0.3 Å for Mo", "note": "The lattice lengths are the unstrained crystal's, and the bare levels the strained film's.", "bare_work_function_eV": 4.02}, "fit": "2 cells of Mo₂N(100) on 5 of WSi₂(101), with [010] along [10-1], in 67.5 Å² and 132 atoms; the film is strained by +1.2% and −1.0% in the plane and −0.1% along its normal", "values": {"work_of_separation_J_per_m2": 3.14, "shortest_distance_across_A": 2.38, "contact_potential_eV": -1.16}, "standard_errors": {}, "definitions": {"work_of_separation_J_per_m2": "The energy to part the interface into two relaxed slabs, with the film still strained.", "shortest_distance_across_A": "The shortest distance between an atom of the substrate and one of the film.", "contact_potential_eV": "The film's work function less the substrate's, on the bare faces that join."}, "search": ["the learned potential PET-MAD, with D3's dispersion, relaxed 32 placings, and has a work of separation of 3.22 J/m² for this one", "WSi₂ ends, before relaxing and in one cell of its face, in Si, W at 1.0 Å, Si at 2.0 Å, Si at 3.0 Å", "Mo₂N ends, before relaxing and in one cell of its face, in Mo₄N₂, Mo₄N₂ at 2.1 Å"], "other_endings": [], "bonding": "shortest distance across 2.38 Å (Mo–Si, the film's atom first); contacts within 1.17 times their covalent radii and 0.7 Å of both atoms' shortest: Mo–Si 19.3 per nm² at 2.38–3.08 Å, Mo–W 7.4 per nm² at 3.03–3.18 Å", "structure": {"cell_A": [[0.0, 8.428, 0.0], [-8.009, 4.214, 0.0], [0.0, 0.0, 38.4]], "symbols": "Si W Si Si W Si Si W Si Si W Si Si W Si Si W Si Si W Si Si W Si Si W Si Si W Si Si W Si Si W Si Si W Si Si W Si Si W Si Si W Si Si W Si Si W Si Si W Si Si W Si Mo Mo Mo Mo N N Mo Mo Mo Mo N N Mo Mo Mo Mo N N Mo Mo Mo Mo N N Mo Mo Mo Mo N N Mo Mo Mo Mo N N Mo Mo Mo Mo N N Mo Mo Mo Mo N N Mo Mo Mo Mo N N Mo Mo Mo Mo N N Mo Mo Mo Mo N N Mo Mo Mo Mo N N", "substrate_atoms": 60, "positions_from_the_learned_potential_A": [[-4.8, 3.05, 7.49], [-4.8, 9.04, 8.43], [-3.2, 2.4, 9.33], [-4.8, 4.21, 10.32], [-4.81, 10.22, 11.35], [-3.2, 3.59, 12.31], [-3.2, 9.62, 13.29], [-4.8, 2.99, 14.26], [-4.81, 9.0, 15.26], [-3.17, 2.41, 16.28], [-6.44, 8.37, 17.16], [-4.85, 10.15, 17.93], [-3.2, 7.27, 7.49], [-3.2, 4.83, 8.43], [-1.6, 6.61, 9.33], [-3.2, 8.42, 10.32], [-3.2, 6.01, 11.35], [-1.6, 7.8, 12.31], [-1.6, 5.41, 13.29], [-3.2, 7.2, 14.27], [-3.19, 4.78, 15.28], [-1.58, 6.6, 16.22], [-4.83, 4.19, 17.16], [-3.16, 5.99, 17.98], [-1.6, 3.05, 7.49], [-1.6, 9.04, 8.43], [-8.01, 6.61, 9.33], [-1.6, 4.21, 10.32], [-1.6, 1.79, 11.35], [-8.01, 7.8, 12.31], [-8.01, 5.41, 13.3], [-1.6, 2.99, 14.3], [-1.6, 9.0, 15.28], [-0.04, 2.38, 16.3], [-3.17, 8.39, 17.16], [-1.66, 1.61, 18.27], [-8.01, 11.48, 7.49], [-8.01, 9.04, 8.43], [-6.4, 10.83, 9.33], [-8.01, 12.64, 10.32], [-8.01, 10.22, 11.35], [-6.41, 3.59, 12.31], [-6.41, 9.62, 13.29], [-0.0, 7.21, 14.28], [-0.01, 4.77, 15.28], [-6.43, 10.82, 16.19], [-1.58, 4.18, 17.28], [-7.97, 10.28, 18.08], [-6.4, 7.27, 7.49], [-6.4, 4.83, 8.43], [-4.8, 6.61, 9.33], [-6.41, 8.42, 10.32], [-6.41, 6.01, 11.35], [-4.8, 7.8, 12.31], [-4.81, 5.41, 13.29], [-6.42, 7.2, 14.28], [-6.41, 4.8, 15.28], [-4.82, 6.62, 16.25], [-8.0, 12.59, 17.26], [-6.43, 5.95, 18.09], [-1.76, 5.11, 30.62], [-7.88, 7.22, 30.62], [-3.97, 3.01, 30.52], [-5.67, 5.11, 30.52], [-1.98, 7.22, 30.91], [-7.67, 5.11, 30.91], [-6.05, 11.43, 28.55], [-3.6, 5.11, 28.54], [-7.88, 9.33, 28.67], [-1.77, 7.21, 28.67], [-5.75, 5.11, 28.54], [-3.91, 7.22, 28.53], [-1.97, 5.11, 26.43], [-7.68, 7.22, 26.44], [-3.84, 3.01, 26.43], [-5.8, 5.1, 26.43], [-1.75, 7.22, 26.53], [-7.9, 5.12, 26.52], [-6.02, 11.43, 24.33], [-3.68, 5.12, 24.33], [-7.81, 9.35, 24.35], [-1.73, 7.22, 24.34], [-5.77, 5.09, 24.39], [-3.83, 7.23, 24.37], [-2.03, 5.16, 22.16], [-7.65, 7.19, 22.23], [-3.8, 3.01, 22.21], [-5.77, 5.18, 22.28], [-1.84, 7.23, 22.09], [-7.88, 5.1, 22.23], [-6.02, 11.42, 19.74], [-3.9, 5.11, 20.17], [-7.86, 9.15, 20.16], [-1.74, 7.24, 19.79], [-5.95, 5.01, 20.28], [-3.79, 7.26, 20.21], [-1.76, 9.33, 30.62], [-7.88, 11.43, 30.62], [-3.97, 7.22, 30.52], [-5.67, 9.33, 30.52], [-1.98, 3.0, 30.91], [-7.67, 9.33, 30.91], [-6.05, 7.22, 28.55], [-3.6, 9.32, 28.54], [-7.88, 5.12, 28.67], [-1.77, 3.0, 28.67], [-5.75, 9.33, 28.54], [-3.91, 3.0, 28.53], [-1.97, 9.32, 26.43], [-7.68, 11.44, 26.44], [-3.84, 7.23, 26.43], [-5.8, 9.32, 26.43], [-1.75, 3.0, 26.53], [-7.9, 9.33, 26.52], [-5.94, 7.22, 24.33], [-3.63, 9.33, 24.36], [-7.87, 5.06, 24.36], [-1.88, 3.01, 24.37], [-5.71, 9.33, 24.39], [-3.96, 3.01, 24.35], [-1.98, 9.3, 22.15], [-7.74, 11.43, 22.23], [-3.96, 7.19, 22.23], [-5.87, 9.31, 22.27], [-1.72, 3.03, 22.31], [-7.97, 9.3, 22.25], [-5.92, 7.24, 20.18], [-3.69, 9.33, 20.13], [-7.98, 5.17, 20.11], [-1.87, 3.04, 20.24], [-5.79, 9.36, 20.27], [-3.96, 3.03, 20.18]], "relaxed_positions_A": [[-4.8, 3.05, 7.49], [-4.8, 9.04, 8.43], [-3.2, 2.4, 9.33], [-4.8, 4.21, 10.32], [-4.81, 10.22, 11.35], [-3.2, 3.59, 12.31], [-3.2, 9.62, 13.31], [-4.79, 3.01, 14.28], [-4.81, 9.01, 15.27], [-3.17, 2.42, 16.33], [-6.43, 8.37, 17.16], [-4.86, 10.14, 17.98], [-3.2, 7.27, 7.49], [-3.2, 4.83, 8.43], [-1.6, 6.61, 9.33], [-3.2, 8.42, 10.32], [-3.2, 6.01, 11.35], [-1.6, 7.8, 12.31], [-1.6, 5.41, 13.3], [-3.2, 7.21, 14.29], [-3.19, 4.8, 15.3], [-1.57, 6.6, 16.25], [-4.84, 4.2, 17.2], [-3.19, 6.0, 18.0], [-1.6, 3.05, 7.49], [-1.6, 9.04, 8.43], [-8.01, 6.61, 9.33], [-1.6, 4.21, 10.32], [-1.6, 1.79, 11.35], [-8.01, 7.8, 12.31], [-8.01, 5.41, 13.3], [-1.59, 3.0, 14.31], [-1.61, 9.01, 15.31], [-0.04, 2.39, 16.32], [-3.16, 8.39, 17.2], [-1.64, 1.6, 18.34], [-8.01, 11.48, 7.49], [-8.01, 9.04, 8.43], [-6.4, 10.83, 9.33], [-8.01, 12.64, 10.32], [-8.01, 10.22, 11.35], [-6.41, 3.59, 12.31], [-6.41, 9.62, 13.3], [-0.0, 7.22, 14.29], [-0.02, 4.79, 15.3], [-6.42, 10.82, 16.2], [-1.59, 4.19, 17.37], [-7.93, 10.28, 18.11], [-6.4, 7.27, 7.49], [-6.4, 4.83, 8.43], [-4.8, 6.61, 9.33], [-6.41, 8.42, 10.32], [-6.41, 6.01, 11.35], [-4.8, 7.8, 12.31], [-4.8, 5.41, 13.31], [-6.43, 7.21, 14.28], [-6.4, 4.8, 15.29], [-4.82, 6.62, 16.27], [-8.0, 12.59, 17.33], [-6.45, 5.98, 18.12], [-1.78, 5.1, 30.71], [-7.89, 7.21, 30.71], [-3.99, 3.0, 30.61], [-5.69, 5.1, 30.61], [-1.99, 7.21, 31.0], [-7.68, 5.1, 31.0], [-6.07, 11.42, 28.63], [-3.62, 5.1, 28.63], [-7.9, 9.32, 28.76], [-1.79, 7.2, 28.76], [-5.76, 5.1, 28.62], [-3.93, 7.2, 28.62], [-1.98, 5.1, 26.52], [-7.69, 7.21, 26.52], [-3.86, 3.0, 26.51], [-5.82, 5.09, 26.52], [-1.77, 7.2, 26.61], [-7.91, 5.1, 26.61], [-6.01, 11.41, 24.45], [-3.7, 5.12, 24.41], [-7.89, 9.32, 24.45], [-1.65, 7.2, 24.43], [-5.79, 5.08, 24.44], [-3.73, 7.21, 24.43], [-1.97, 5.15, 22.33], [-7.67, 7.2, 22.33], [-3.84, 3.0, 22.27], [-5.77, 5.2, 22.32], [-1.85, 7.21, 22.26], [-7.88, 5.11, 22.32], [-6.05, 11.42, 19.76], [-3.85, 5.08, 20.22], [-7.91, 9.15, 20.2], [-1.68, 7.31, 19.78], [-5.9, 5.0, 20.33], [-3.76, 7.23, 20.25], [-1.78, 9.32, 30.71], [-7.89, 11.42, 30.71], [-3.99, 7.21, 30.61], [-5.69, 9.31, 30.61], [-1.99, 2.99, 31.0], [-7.68, 9.31, 31.0], [-6.07, 7.21, 28.63], [-3.62, 9.31, 28.63], [-7.9, 5.1, 28.76], [-1.79, 2.99, 28.76], [-5.76, 9.32, 28.62], [-3.93, 2.99, 28.62], [-1.98, 9.31, 26.52], [-7.69, 11.42, 26.52], [-3.86, 7.22, 26.51], [-5.82, 9.3, 26.52], [-1.77, 2.99, 26.61], [-7.91, 9.32, 26.61], [-5.84, 7.21, 24.43], [-3.7, 9.31, 24.4], [-7.88, 5.09, 24.44], [-1.81, 3.02, 24.44], [-5.8, 9.33, 24.46], [-3.91, 3.0, 24.43], [-1.97, 9.26, 22.25], [-7.75, 11.42, 22.34], [-3.97, 7.2, 22.25], [-5.76, 9.23, 22.31], [-1.75, 3.0, 22.36], [-7.87, 9.32, 22.3], [-5.91, 7.24, 20.25], [-3.69, 9.34, 20.19], [-7.96, 5.16, 20.19], [-1.82, 3.03, 20.31], [-5.83, 9.37, 20.34], [-3.96, 3.01, 20.25]], "largest_force_eV_per_A": 0.056}, "run_times": ["structure search with the learned potential PET-MAD and D3 (132 atoms): 240 s on 16 vCPUs (AMD EPYC).", "r²SCAN+rVV10 relaxation of a slab in our DFT code, 3 runs (60 to 132 atoms): 119 to 451 s each on 16 vCPUs (AMD EPYC, Intel Xeon).", "r²SCAN+rVV10 single point of a slab in our DFT code, 3 runs (60 to 132 atoms): 34 to 250 s each on 16 vCPUs (AMD EPYC, Intel Xeon)."]}